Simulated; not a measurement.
{"formula": "ZnTi(SO4)3", "space_group": "R3c", "property": "band gap under pressure", "method": {"name": "r²SCAN, from cells of slightly less and more volume with the shape and atoms relaxed, at 0 K", "program": "dft", "known_error": "In our tests of r²SCAN on nine mostly stiff crystals without moments, the gap's dE/d ln V was on average 1.0 eV from the measured one and its dE/dP 7 meV per GPa, though a soft crystal's error per GPa can be many times that."}, "notes": ["The remaining notes are on the crystal's structure and ground state.", "The gap in r²SCAN is typically 20 to 30% too narrow, by our tests."], "caution": "The crystal's structure or ground state is in some doubt; see the notes after the results.", "values": {"gap_slope_with_pressure_meV_per_GPa": 67.1, "gap_slope_with_log_volume_eV": -4.05, "least_direct_gap_slope_with_log_volume_eV": -3.98, "hydrostatic_bulk_modulus_GPa": 60.4}, "structure": {"cell": {"a": 8.233, "c": 23.544}, "sites": [["Zn", "6a", 0, 0, 0.0058], ["Ti", "6a", 0, 0, 0.2018], ["S", "18b", -0.0035, 0.2861, 0.1033], ["O", "18b", 0.0785, 0.2272, 0.0591], ["O", "18b", 0.0653, 0.2146, 0.7492], ["O", "18b", 0.1208, 0.4772, 0.1209], ["O", "18b", 0.1785, 0.4498, 0.8199]], "relaxed_in": "r²SCAN", "starting_structure": "a calculated one from the Materials Project"}, "ground_state": {"method": "r²SCAN", "program": "dft", "energy_above_hull_meV_per_atom": 0, "band_gap_eV": 2.86, "magnetic_order": "none"}, "notes_on_the_results": {"notes": ["With 2% less and more volume (steps of 0.02 in ln V), and the shape and atoms relaxed, the pressure changes by +1.18 and −1.23 GPa, which is a bulk modulus of 60.4 GPa. Each 1% of volume changes a by 0.62% and c by −0.24%.", "The r²SCAN gap changes by +84 meV when squeezed and by −78 meV when stretched, so dE/d ln V is −4.05 eV and dE/dP is 67.1 meV per GPa.", "The least direct gap changes by +82 meV when squeezed and by −78 meV when stretched, so its dE/d ln V is −3.98 eV and its dE/dP is 66.0 meV per GPa.", "The remaining notes are on the crystal's structure and ground state.", "The crystal's relaxation moved far from the starting structure."]}, "run_times": {"this_property": ["r²SCAN relaxation in a fixed cell, 7 runs (34 atoms, 108 k-points): from 23 s (1 step) to 55 s (7 steps) on 16 vCPUs (AMD EPYC), summing to 4.3 min.", "r²SCAN single point with band energies, 3 runs (34 atoms, 25 k-points, bands at 27 k-points): 13 to 17 s each on 16 vCPUs (AMD EPYC), summing to 46 s.", "Together these used 81 vCPU-minutes."]}}